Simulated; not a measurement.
{"formula": "Y2Ga3Si2", "space_group": "C2/m", "property": "optical response and colour of a metal", "method": {"name": "r²SCAN", "program": "dft", "known_error": "In our tests on 21 metals, its reflectance near 633 nm missed the measured one by 4 percentage points in the median, but by 19 to 28 in copper, TiN and AuAl₂, and in an earlier test by 38 in VN."}, "notes": ["The spectrum is that of independent particles, without local fields or spin–orbit coupling. The free electrons' damping isn't calculated, but taken as 0.1 eV. The transitions between bands are smeared by 0.1 eV, and their lifetimes, which would smooth peaks and dips, are left out.", "A reflectance is a flat surface's at normal incidence, and the colour is that of its mirror reflection in daylight. They and ε are means over polarisations. The film is free-standing and has that mean ε, and the sunlight is AM1.5G. The sphere is far smaller than the wavelength, and a value for a range is a mean over photon energy.", "The lowest plasmon is taken as the first energy at which ε₁ rises through zero with an ε₂ under 2, or under 5 if that zero is sharp. The strongest peak of energy loss can lie far higher. Over 8 eV ε₁ often grazes zero, so the plasmon can be many eV wide, and another zero could have counted. Its energy hasn't been tested against measurement."], "structure": {"cell": {"a": 10.278, "b": 4.037, "c": 6.605, "beta": 101.73}, "sites": [["Y", "4i", 0.3811, 0, 0.6861], ["Ga", "2a", 0, 0, 0], ["Ga", "4i", 0.304, 0, 0.1412], ["Si", "4i", 0.0929, 0, 0.6346]], "relaxed_in": "r²SCAN", "starting_structure": "a calculated one from the Alexandria database"}, "values": {"unscreened_plasma_energy_of_free_electrons_eV": 4.55, "least_unscreened_plasma_energy_over_polarisations_eV": 4.18, "polarisation_of_plasmon_and_onset": "in the direction in which the crystal conducts best", "lowest_plasmon_eV": 14.84, "interband_onset_eV": null, "reflectance_percent": {"450 nm": 61, "550 nm": 61, "633 nm": 61, "650 nm": 61}, "permittivity_at_633_nm": {"ε1": -2.1, "ε2": 30}, "interband_ε2": {"0.5 eV": 46, "0.75 eV": 40, "1 eV": 46, "1.25 eV": 43, "1.5 eV": 38, "2 eV": 30, "3 eV": 19, "5 eV": 8.0}, "plasmonic_quality_−ε1/ε2_at_633_nm": 0.07, "colour_CIELAB": {"L*": 82, "a*": 0, "b*": 0, "C*": 0}, "sunlight_absorbed_by_an_opaque_piece_percent": 37, "daylight_through_a_10_nm_film_percent": 15, "width_of_hyperbolic_range_eV": 0.0, "absorption_of_a_small_sphere_in_water_um2_per_um3": {"400 to 700 nm": 11, "700 to 1350 nm": 3.6}, "mean_interband_ε2_from_800_to_2500_nm": 42}, "ground_state": {"method": "r²SCAN", "program": "dft", "energy_above_hull_meV_per_atom": 82, "magnetic_order": "none"}, "notes_on_the_results": {"notes": ["The free electrons' plasma energy is 4.55 eV (4.8 at 47° from a, 4.6 along b and 4.2 at 35° from c). The plasmon is given for light polarised in the direction in which the crystal conducts best. That polarisation's ε₁ first rises through zero at 0.73 eV, but with an ε₂ of 36 that is too damped to count as a plasmon. The lowest zero that is sharp, or has little loss, is the plasmon at 14.84 eV.", "Up to 8 eV, the mean ε₂ of the transitions between bands has a local peak of 47 at 1.1 eV. For light polarised in the direction in which the crystal conducts best, the ε₂ of the transitions between bands is already over 1 at 0.3 eV, the lowest energy that is looked at, so no onset is given. A clear window, in which it stays under 1 just above the plasmon, is looked for only where the plasmon lies under 5 eV.", "At 633 nm, by axis, ε is −6.1 + 34i at 31° from a, −0.38 + 32i at 19° from c and 0.14 + 26i along b. Depending on the polarisation, the reflectance runs from 58 to 65%, a contrast of 7 points.", "The absorption of a small sphere of it in water has no strong, clear peak between 0.5 and 5 eV, but rises to 61 μm² per μm³ by 5 eV. The sphere's plasmon needs ε₁ near −3.5 and a small ε₂.", "From 1.13 eV to 1.98 eV, ε₁ is negative for one polarisation and positive for another, and that is the widest of several such stretches. But to count as hyperbolic it has to be larger in size than ε₂ in both, and no such range is 0.05 eV wide. Within that stretch it comes nearest at 1.31 eV, where ε is −7.4 + 42i along b and 8.7 + 49i at 24° from a."]}, "run_times": {"this_property": ["r²SCAN single point with independent-particle optics (7 atoms, 576 k-points, 85 bands, k·p interpolation between the k-points): 88 s on 4 vCPUs (AMD EPYC)."]}}